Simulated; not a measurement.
{"conductor": "Cu (fcc)", "boundary": "Σ3 (111)[1-10] symmetric tilt boundary (the coherent twin)", "disorientation_deg": 60.0, "guest": "N", "series": ["The resistance that guests add to the Σ3 (111)[1-10] symmetric tilt boundary of Cu (fcc)", "The resistance that N adds to conductors' grain boundaries"], "method": "Landauer transmission at zero bias between two semi-infinite perfect crystals, from plane-wave PAW DFT in our DFT code, in r²SCAN, PBEsol and LAK (the meta-GGA of Lebeda, Aschebrock and Kümmel), all on one structure. The junction's potential comes from a slab of 70 atoms, with about 15 Å or more of each crystal, k-points that span 38 Å or more, a Gaussian smearing of 0.1 eV and no search for lower electronic states. Each crystal's potential comes from a bulk run of its own. The plane waves fade out smoothly around 510 eV in r²SCAN, 480 eV in PBEsol and 570 eV in LAK. The conductance per area, G, is averaged over the electrons' energies at 300 K, with the atoms at rest, and is summed over 899 inequivalent k-points in r²SCAN, which the program refined. With G₁ and G₂ the perfect crystals' ballistic conductances, the specific resistance is 1/G − (1/G₁ + 1/G₂)/2, a formula that takes the arriving electrons' directions to be randomised. 1 fΩ m² is 10⁻¹⁵ Ω m². Those sizes and methods are of the cell with 6.02 guests per nm². The clean boundary has the same cutoffs, in its own repeat.", "structure_found_by": "The clean boundary is flat, ordered and at 0 K. 3,379 trials on interatomic potentials, ranked by the learned potential PET-MAD, proposed its forms. r²SCAN relaxed the best in a periodic bicrystal, whose boundaries are about 12 Å apart, and this is the lowest that ended soundly, or the simplest that ties with it. It was then set between two perfect crystals at r²SCAN's lattice, which were held at the offset of that bicrystal's grains, and r²SCAN relaxed the 19 Å between them again, in a slab with about 7 Å or more of each. At 1.51 guests per nm², a learned potential proposed the guest's sites, r²SCAN relaxed 6 of them, and the lowest sound one was taken. Each denser cell starts from that site in a smaller repeat, with no new search, so it needn't be the lowest form at its coverage, and whether it would form wasn't calculated. Every cell was relaxed as a bicrystal with guests at one of its two boundaries, whose grains could part and slide, and then between perfect crystals as the clean one was. The guests are an ordered array, and not a random one. The dilute guest had no moment over 0.1 μB, so no cell has spin.", "tests": "On 15 ordered grain boundaries in 11 conductors, 25 Å of each crystal in the slab changed the resistance by at most 0.5%. Relaxing a region about 10 Å thicker around each of those boundaries changed its resistance by at most 2%. As a second code, SIESTA with TBtrans repeated 200 of our smaller ordered boundaries in PBEsol, on the same structures and by the same formula. Of those, 95 had a guest, and 183 were drawn at random. It gave no result on 2 more. Our DFT code's whole resistance differed from SIESTA's by a median 1.3%, and by at most 20%. In seven null tests, in which the guest was the host's own atom in a shaken supercell, the resistance came within 1.5% of the clean boundary's, and our margin for a real change is twice that. Without the refined run, what the guests add in the main method moved by a median 0.2% of the clean boundary's resistance, and by at most 3%, in 51 cells of 19 cases. A null test at copper's coherent twin was then 3.6% off, so without that run the margin is 7% at a boundary that reflects under a tenth.", "lab_check": "We found no usable measurement of what a known amount of an impurity adds to a boundary's resistance. On elemental metals' clean boundaries this method missed its lab check, as in earlier studies, since real polycrystals resisted up to several times as much.", "the_dilute_site": {"about": "In r²SCAN, PBEsol and RPBE, on r²SCAN's structures, scaled to each method's lattice, at a fixed length and at 0 K. A negative energy favours the boundary over the guest's lowest site in the bulk. In 20 tests, twice the area moved such an energy by about 0.04 eV on average (3 to 6% of the mean size), and by 0.2 eV at most. The lab check above isn't of these energies.", "sort": "an added atom", "distance_from_the_boundary's_plane_A": 1.0, "segregation_energy_eV": {"r²SCAN": -0.09, "PBEsol": -0.09, "RPBE": -0.08}}, "by_coverage": [{"guests_per_nm2": 1.51, "guests'_spacing_along_their_rows_and_between_those_A": [8.8, 7.6], "doubts": ["Some of these results are doubtful; see the notes after them."], "results": {"r²SCAN": {"specific_resistance_fOhm_m2": 0.262, "conductance_per_fOhm_m2": 0.8626, "perfect_crystal's_ballistic_conductance_per_fOhm_m2": 1.11, "percent_of_channels_reflected": 22.6, "program's_estimate_of_the_k_sum's_error_in_the_conductance_percent": 0.7}, "PBEsol": {"specific_resistance_fOhm_m2": 0.26, "conductance_per_fOhm_m2": 0.8634, "perfect_crystal's_ballistic_conductance_per_fOhm_m2": 1.11, "percent_of_channels_reflected": 22.5, "program's_estimate_of_the_k_sum's_error_in_the_conductance_percent": 0.6}, "LAK": {"specific_resistance_fOhm_m2": 0.267, "conductance_per_fOhm_m2": 0.8589, "perfect_crystal's_ballistic_conductance_per_fOhm_m2": 1.11, "percent_of_channels_reflected": 22.9, "program's_estimate_of_the_k_sum's_error_in_the_conductance_percent": 0.6}}, "clean_boundary's_specific_resistance_fOhm_m2": {"r²SCAN": 0.0251, "PBEsol": 0.0267, "LAK": 0.0257}, "added_resistance_fOhm_m2": {"r²SCAN": 0.237, "PBEsol": 0.234, "LAK": 0.241}, "added_as_percent_of_the_clean": {"r²SCAN": 943, "PBEsol": 876, "LAK": 940}, "agreement": "All 3 methods with a value have it raise the resistance, by 876% to 943%.", "in_r²SCAN": {"guest's_neighbours_within_1.25_times_its_shortest_bonds_A": {"Cu": [1.91, 1.91, 1.91, 1.92, 1.92, 1.92]}, "widening_over_the_clean_boundary_A": 0.07, "grains'_slide_from_the_start_A": 0.0, "largest_change_in_a_distance_under_3.5_A_from_the_start_A": 0.01, "guest's_Bader_charge_e": -1.26}, "notes_on_the_results": {"doubts": ["In r²SCAN and PBEsol and LAK this cell or the clean one lacks the second, refined self-consistent run, so their difference is less sure."]}}, {"guests_per_nm2": 3.01, "guests'_spacing_along_their_rows_and_between_those_A": [5.1, 6.6], "doubts": ["Some of these results are doubtful; see the notes after them."], "results": {"r²SCAN": {"specific_resistance_fOhm_m2": 0.531, "conductance_per_fOhm_m2": 0.7006, "perfect_crystal's_ballistic_conductance_per_fOhm_m2": 1.12, "percent_of_channels_reflected": 37.2, "program's_estimate_of_the_k_sum's_error_in_the_conductance_percent": 0.5}, "PBEsol": {"specific_resistance_fOhm_m2": 0.522, "conductance_per_fOhm_m2": 0.7047, "perfect_crystal's_ballistic_conductance_per_fOhm_m2": 1.11, "percent_of_channels_reflected": 36.8, "program's_estimate_of_the_k_sum's_error_in_the_conductance_percent": 0.5}, "LAK": {"specific_resistance_fOhm_m2": 0.544, "conductance_per_fOhm_m2": 0.694, "perfect_crystal's_ballistic_conductance_per_fOhm_m2": 1.11, "percent_of_channels_reflected": 37.7, "program's_estimate_of_the_k_sum's_error_in_the_conductance_percent": 0.5}}, "clean_boundary's_specific_resistance_fOhm_m2": {"r²SCAN": 0.0251, "PBEsol": 0.0267, "LAK": 0.0257}, "added_resistance_fOhm_m2": {"r²SCAN": 0.506, "PBEsol": 0.495, "LAK": 0.518}, "added_as_percent_of_the_clean": {"r²SCAN": 2013, "PBEsol": 1858, "LAK": 2019}, "agreement": "All 3 methods with a value have it raise the resistance, by 1858% to 2019%.", "in_r²SCAN": {"guest's_neighbours_within_1.25_times_its_shortest_bonds_A": {"Cu": [1.91, 1.91, 1.92, 1.92, 1.92, 1.93]}, "widening_over_the_clean_boundary_A": 0.18, "grains'_slide_from_the_start_A": 0.02, "largest_change_in_a_distance_under_3.5_A_from_the_start_A": 0.23, "guest's_Bader_charge_e": -1.25}, "notes_on_the_results": {"doubts": ["In r²SCAN and PBEsol and LAK this cell or the clean one lacks the second, refined self-consistent run, so their difference is less sure."]}}, {"guests_per_nm2": 6.02, "guests'_spacing_along_their_rows_and_between_those_A": [4.4, 3.8], "doubts": ["Some of these results are doubtful; see the notes after them."], "results": {"r²SCAN": {"specific_resistance_fOhm_m2": 0.962, "conductance_per_fOhm_m2": 0.5384, "perfect_crystal's_ballistic_conductance_per_fOhm_m2": 1.12, "percent_of_channels_reflected": 51.8, "program's_estimate_of_the_k_sum's_error_in_the_conductance_percent": 0.6}, "PBEsol": {"specific_resistance_fOhm_m2": 0.92, "conductance_per_fOhm_m2": 0.5504, "perfect_crystal's_ballistic_conductance_per_fOhm_m2": 1.11, "percent_of_channels_reflected": 50.6, "program's_estimate_of_the_k_sum's_error_in_the_conductance_percent": 0.6}, "LAK": {"specific_resistance_fOhm_m2": 1.01, "conductance_per_fOhm_m2": 0.5239, "perfect_crystal's_ballistic_conductance_per_fOhm_m2": 1.12, "percent_of_channels_reflected": 53.1, "program's_estimate_of_the_k_sum's_error_in_the_conductance_percent": 0.6}}, "clean_boundary's_specific_resistance_fOhm_m2": {"r²SCAN": 0.0251, "PBEsol": 0.0267, "LAK": 0.0257}, "added_resistance_fOhm_m2": {"r²SCAN": 0.937, "PBEsol": 0.893, "LAK": 0.987}, "added_as_percent_of_the_clean": {"r²SCAN": 3728, "PBEsol": 3350, "LAK": 3844}, "agreement": "All 3 methods with a value have it raise the resistance, by 3350% to 3844%.", "in_r²SCAN": {"guest's_neighbours_within_1.25_times_its_shortest_bonds_A": {"Cu": [1.93, 1.93, 1.93, 1.94, 1.94, 1.94]}, "widening_over_the_clean_boundary_A": 0.41, "grains'_slide_from_the_start_A": 0.0, "largest_change_in_a_distance_under_3.5_A_from_the_start_A": 0.22, "guest's_Bader_charge_e": -1.26}, "notes_on_the_results": {"doubts": ["In r²SCAN and PBEsol and LAK this cell or the clean one lacks the second, refined self-consistent run, so their difference is less sure."]}}], "the_boundary": {"about": "In r²SCAN, for the clean boundary in the periodic bicrystal. A bond joins atoms within 3.05 Å. An atom is disturbed if its neighbours lie, as a root mean square, over a tenth of the shortest bond from their places in either grain. So small an energy is sensitive to the k-points. ", "lattice_constants_A": [3.576, 3.576, 3.576], "energy_J_m2": 0.024, "excess_volume_A3_per_A2": 0.0, "repeat's_area_A2": 5.5, "the_boundary's_plane_is": "a mirror", "disturbed_atoms_per_nm2": 18.1, "net_bonds_missing_per_nm2": 0.0, "shortest_distances_A": {"bicrystal": {"Cu–Cu": 2.53}, "bulk": {"Cu–Cu": 2.53}}}, "structure_at_6.02_guests_per_nm2": {"guest's_place_among_the_atoms_between_counted_from_0": 12, "repeat_in_the_plane_A": [[3.7926, 2.1896, 0.0], [-3.7926, 2.1896, 0.0]], "lower_crystal": {"fills_the_heights_below_A": 3.074, "vectors_A": [[1.2642, -2.1896, 0.0], [2.5284, 0.0, 0.0], [1.2642, -0.7299, 2.0644]], "atoms_A": [["Cu", -0.008, 2.196, 6.17]]}, "atoms_between_A": [["Cu", -1.27, 2.925, 4.106], ["Cu", 1.256, 2.928, 4.106], ["Cu", -0.01, 0.735, 4.106], ["Cu", -2.536, 2.195, 6.171], ["Cu", -0.009, 2.196, 6.171], ["Cu", 2.521, 2.196, 6.171], ["Cu", 1.256, 1.466, 8.219], ["Cu", -0.008, 3.655, 8.244], ["Cu", -1.272, 1.466, 8.244], ["Cu", 1.256, 2.956, 10.315], ["Cu", -0.034, 0.721, 10.315], ["Cu", -1.246, 2.91, 10.315], ["N", 1.256, 1.466, 11.558], ["Cu", -0.047, 2.218, 12.767], ["Cu", -2.537, 2.15, 12.767], ["Cu", 2.56, 2.218, 12.767], ["Cu", 1.256, 2.935, 14.836], ["Cu", -1.264, 2.92, 14.836], ["Cu", -0.017, 0.731, 14.836], ["Cu", 1.256, 1.466, 16.89], ["Cu", -0.008, 3.655, 16.906], ["Cu", -1.272, 1.466, 16.906], ["Cu", -0.008, 2.195, 18.967], ["Cu", -2.536, 2.196, 18.966], ["Cu", 2.52, 2.195, 18.966], ["Cu", -1.272, 2.925, 21.029], ["Cu", -0.009, 0.735, 21.029], ["Cu", 1.256, 2.926, 21.029]], "upper_crystal": {"fills_the_heights_above_A": 22.062, "vectors_A": [[-1.2642, 2.1896, 0.0], [-2.5284, 0.0, 0.0], [-1.2642, 0.7299, 2.0644]], "atoms_A": [["Cu", -0.008, 2.196, 18.965]]}}, "run_times": ["r²SCAN relaxation between two leads, in our DFT code, 2 runs (15 to 46 atoms): 8 to 92 s each on 16 vCPUs (AMD EPYC).", "r²SCAN relaxation of a bicrystal and its third vector, in our DFT code, 2 runs (144 to 145 atoms): 10 to 19 s each on one H200.", "r²SCAN relaxation between two leads, in our DFT code, 2 runs (91 to 169 atoms): 16 to 26 s each on one H200.", "r²SCAN transmission in our DFT code, in which at least one calculation stopped for want of memory (265 atoms): 648 s on 32 vCPUs (Intel Xeon).", "r²SCAN transmission in our DFT code (265 atoms): 193 s on one H100.", "PBEsol transmission in our DFT code, 2 runs (139 to 265 atoms): 1,886 to 7,444 s each on 32 vCPUs (Intel Xeon).", "LAK transmission in our DFT code (265 atoms): 254 s on one H200.", "r²SCAN transmission in our DFT code, 2 runs (23 to 70 atoms): 35 to 602 s each on 16 vCPUs (AMD EPYC).", "PBEsol transmission in our DFT code, 2 runs (23 to 70 atoms): 65 to 534 s each on 16 vCPUs (AMD EPYC, Intel Xeon).", "LAK transmission in our DFT code, 2 runs (23 to 70 atoms): 79 to 684 s each on 16 vCPUs (AMD EPYC, Intel Xeon).", "r²SCAN relaxation of a bicrystal and its third vector, in our DFT code, 4 runs (36 to 73 atoms): 13 to 163 s each on 16 vCPUs (AMD EPYC).", "r²SCAN transmission in our DFT code (139 atoms): 912 s on 32 vCPUs (AMD EPYC).", "LAK transmission in our DFT code (139 atoms): 3,043 s on 32 vCPUs (Intel Xeon)."]}